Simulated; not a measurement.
{"formula": "PuCl4", "space_group": "P2/c", "property": "orbital make-up of the electronic states", "method": {"name": "r²SCAN+rVV10, with Löwdin's projections of the states", "program": "our DFT code", "known_error": "In our tests on 61 crystals, our DFT code and VASP agreed within 0.05 eV on a centre and 1 point on a share nine times in ten, but another choice of orbitals often changes a share by 10 to 60% of itself, and typically moves a centre by 0.1 eV, or by 0.3 for an early metal's d and 0.7 for a metal's p."}, "notes": ["Our DFT code projects the states on free atoms' orbitals, made orthogonal by Löwdin's method, and our own script averages over energy, so counts and shares are approximate.", "A shell's centre is the mean energy of the middle 80% of its filled states, over all its element's atoms, and its marks are the means around their 10% and 90% points. Its count includes its share of the bonds, so a formally empty shell has one too.", "Energies are from the valence-band top, and states are counted down to −12 eV, or −17 for Pu 6d and Cl 3p. A shell may have gaps between its marks, so its centre is a mean and needn't be a level. Weight in a distant band can pull a mark far out, and the centre too.", "In reality the 5f states of Pu are much changed by spin–orbit coupling and by correlation, which are left out, so their figures are only a rough guide.", "The shares of the highest filled and the lowest empty state are means over any states that are degenerate with them. Those within 0.3 eV can differ, since a flatter band nearby can outweigh that state.", "The rest of the states lies in shells that aren't named, such as most elements' outer s, or in no orbital, as between the atoms. Most metals' empty p shells aren't projected on, so their neighbours' counts and shares take in part of that weight.", "The d shell of Pu is wide enough to take in part of the neighbours' states, so its weight in the filled states can be too high.", "The remaining notes are on the crystal's structure and ground state.", "A partly filled 5f shell has several states in r²SCAN, and a calculation can end in one that is up to 0.1 eV per atom above the lowest, with another gap and another ranking of the magnetic orders.", "r²SCAN puts the filled 5f levels of plutonium too high and the empty ones too low, so the real gap may be much wider than r²SCAN's, as it was by 1.5 to 2 eV in our tests of three dioxides.", "r²SCAN+rVV10 can choose the wrong magnetic order, or give one to a crystal that really has none."], "caution": "The crystal's structure or ground state is in some doubt; see the notes after the results.", "structure": {"cell": {"a": 6.444, "b": 7.232, "c": 6.941, "beta": 112.61}, "sites": [["Pu", "2e", 0, 0.1575, 0.25], ["Cl", "4g", 0.2367, 0.1148, 0.0101], ["Cl", "4g", 0.2604, 0.382, 0.4928]], "relaxed_in": "r²SCAN+rVV10", "starting_structure": "a calculated one from the Alexandria database"}, "values": {"filled_shells": {"Pu 6d": {"electrons_per_atom": 2.2, "centre_eV": null, "lower_mark_eV": null, "upper_mark_eV": -1.3}, "Pu 5f": {"electrons_per_atom": 4.9, "centre_eV": -1.21, "lower_mark_eV": -2.3, "upper_mark_eV": -0.2}, "Cl 3p": {"electrons_per_atom": 5.2, "centre_eV": -1.91, "lower_mark_eV": -3.3, "upper_mark_eV": -0.7}}, "shares_within_0.3_eV_of_the_valence_band_top_percent": {"Pu 5f": 49, "Cl 3p": 49, "Pu 6d": 1, "the rest": 1}, "shares_within_0.3_eV_of_the_conduction_band_bottom_percent": {"Pu 5f": 88, "Cl 3p": 11, "the rest": 1}, "shares_of_the_highest_filled_state_percent": {"Pu 5f": 59, "Cl 3p": 39, "Pu 6d": 1, "the rest": 1}, "shares_of_the_lowest_empty_state_percent": {"Pu 5f": 95, "Cl 3p": 4, "the rest": 1}, "other_spins_edge_below_the_valence_band_top_eV": 0.54, "other_spins_edge_above_the_conduction_band_bottom_eV": 1.13, "top_and_bottom_have_opposite_spins": false}, "ground_state": {"method": "r²SCAN+rVV10", "program": "our DFT code", "energy_above_hull_meV_per_atom": 79, "magnetic_order": "ferromagnetic", "kind_of_order_is_decided_in_this_method": false}, "notes_on_the_results": {"notes": ["Part of Pu 6d lies far down, among the s bands, which pull its lower mark down to −14.5 eV, and can pull its centre too, which comes out at −5.01 eV, so neither is given as a value.", "The remaining notes are on the crystal's structure and ground state.", "The crystal lies 79 meV per atom above another structure of this formula, one built by analogy with a form of ThCl₄, in space group C2/c.", "The ground state's moments on plutonium are the spins alone, without the orbital moments that spin–orbit coupling brings. The real moments on plutonium, and their order, may be quite different, or they may vanish.", "The magnetic order is undecided, since the lowest states are too close to rank with confidence.", "The gap depends on the order: in r²SCAN+rVV10 and on the same k-points, another state, with opposed spins and no net moment, has a gap that is 0.05 eV wider."]}, "run_times": {"this_property": ["Our DFT code, r²SCAN+rVV10 single point with density of states (10 atoms, 100 k-points, 720-point k-mesh for the density of states, spin-polarised): 2.0 min on 16 vCPUs (Intel Xeon)."]}}